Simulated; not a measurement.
{"subject": "A step of wet etching: the Sn–O bond of Sn(OH)₃–OSn(OH)₃, attacked in water by F⁻, with no further water molecules", "context": "The cluster is a free molecule that stands for one site of SnO₂, with no lattice to hold it. A metal starts with at most four neighbours here, fewer than it has in many solids, and so may react far more easily than its film. Its levels include its uptake of water, which is taken to be fast, so they aren't like for like with a nonmetal's. It can take up only the case's own few waters, which it shares with any second metal, so it may still have too few. The etchant is met in ammonium fluoride and buffered HF. Clusters and etchants are crossed systematically, so this needn't be a workable etch, and one step's rate isn't a film's etch rate.", "cluster_smiles": "[OH][Sn]([OH])([OH])[O:2][Sn:1]([OH])([OH])[OH]", "etchant_smiles": "[F-:3]", "numbered_atoms": "1 is the centre, 2 leaves it, and 3 or an atom like it attacks. Protons on N, O, S and halogens are free to move, so the names are of the starting forms.", "total_charge": -1, "method": {"search": "A learned potential (OrbMol-v2), with a correction for the solvent that we fitted to DFT, searched at random for the complexes, intermediates and saddles, with protons passing directly or by way of the other molecules. It kept only paths on which the named etchant breaks the named bond, though a water may bind the centre too, and which leave the cluster's other bonds whole. So an attack by another of the molecules, on another bond or on a capping group may be faster. It also left out structures with a further bridge to a metal, which can be much lower. Most of that search ran on a quicker network that we taught to copy the potential, which then refined the lowest. A second search tried more of the waters on each metal, and other ways of sharing them and their protons, at the minima and saddles of the likelier paths, and a third did so again at those that then seemed to decide the barrier. DFT converged those that seemed clearly lower, and ωB97M-V chose among them. B3LYP-D4 binds each of a metal's ligands about 10 kJ/mol more weakly than ωB97M-V. That, and its liking for H₃O⁺, were then allowed for in choosing those forms, the paths and the side wells. All structures are closed shells, so no path by way of radicals, or of the solid's own electrons and holes, was searched.", "structures_and_vibrations": "B3LYP-D4 in PySCF, in a C-PCM continuum of water with SMD's radii (but at least 2 Å for metals), then converged the lowest candidates, followed each saddle downhill to both its ends by relaxations in short steps, and gave the vibrations, by differences of its forces. Its basis is def2-SVP on H to F, and def2-TZVP on heavier atoms without the main groups' f functions, with diffuse functions on N, chalcogens and halogens. Every structure, vibration and energy here is from DFT or beyond. ", "energies": "Final energies are single points by PySCF, in the def2-TZVPD basis with density fitting, in SMD's continuum of water at 25 °C, with SMD18's radii for Br and I and at least 2 Å for each metal. Elements past Kr have def2's scalar-relativistic core potentials, and there is no other relativity, no spin–orbit coupling and no counterpoise correction. The second continuum is C-PCM, with 1.2 times the van der Waals radii (1.32 Å for H, and at least 2.4 Å for metals) and no surface tensions. The values in a vacuum are on the same structures. There most ions with two or more negative charges don't bind their last electrons, which only the basis holds in. CCSD(T) is a composite estimate of its basis limit in a vacuum, with ωB97M-V's solvation energy added: Hartree–Fock in quadruple zeta, MP2's correlation extrapolated from triple and quadruple zeta (both by PySCF), and Psi4's DLPNO-CCSD(T) less its local MP2 in triple zeta, with its normal cut-offs, but for a tight one on pairs and looser ones on triples. The bases are jun-cc-pV(n+d)Z for H, B to F and Al to Cl, cc-pwCVnZ for the d block, and aug-cc-pwCVnZ less its highest diffuse shell for the heavier p block, with core potentials from Cu on. The d block's outer cores and the heavier p block's d shells are correlated, and other cores are frozen. On 14 small reactions of ours, the local approximation was 0.014 eV (0.6% of their mean size) from canonical CCSD(T) on average, and at most 0.04 eV (3%), and bound every complex a little too weakly.", "charges_and_bond_orders": "Charges, Wiberg's bond orders (both in intrinsic atomic orbitals) and frontier levels are ωB97M-V's in SMD. Atoms are numbered by their lines in that point's own structure, and angles are in degrees.", "free_energies": "A free energy adds to each method's energy the zero-point and thermal terms of a rigid rotor and harmonic oscillator, with Grimme's free-rotor entropy for soft modes, at 1 mol/L. Each state is the lowest arrangement that was found for it, with no symmetry number or entropy of conformers, so values are for one bond. Changes of conformer and of hydrogen bonds, the moves of protons away from an intermediate's centre or within the reactants' and products' complexes, and a metal's uptake of water are all taken to be fast.", "barriers_and_rates": "The barrier is the largest rise in free energy along the path, from the separate reactants, their complex, or any intermediate that is reached before that rise's top. B3LYP-D4, with estimated thermal terms, judges which minima off the path are so reached. But where such a minimum seemed deep enough to raise the barrier, and its way in lay within about 30 kJ/mol of that top, ωB97M-V at 25 °C settles it for all methods. Every method's barrier is along the path that is lowest by ωB97M-V, which needn't be its own lowest. Rates are Eyring's, with no tunnelling or recrossing. The continuum is that of pure water at 25 °C at every temperature, which is a rough stand-in for a hot or concentrated bath, and its own entropy is counted in the energy. Bringing molecules together costs a gas's entropy here, so a barrier from the separate reactants probably grows too fast with temperature, by roughly 15 kJ/mol in 100 K, and these rates give no reliable activation energy."}, "known_errors": "These calculations missed their check against measurements, in every method. On 31 measured rates of molecules in water, ωB97M-V's barriers are 13 kJ/mol (17%) off on average, which is over a hundredfold in rate. It orders 49 of 53 clearly different pairs of molecules' rates rightly, but its differences are about as far off as the measured ones are large. Against 19 etch rates of Si, Ge and their compounds, each taken as one site's barrier, it's 27 kJ/mol (30%) off, and orders only 16 of 21 clear pairs rightly, so it doesn't predict selectivities. Its 22 activation energies are 30 kJ/mol (51%) too low on average. No molecule tested an oxidation, fluoride's attack on Si, or any bond of Si or Ge but Si–O, and nothing tested HfO₂, ZrO₂, a low-k film or any III–V compound but AlN. For metals, ωB97M-V's barriers are 15 kJ/mol (29%) too low on average for eight exchanges on dissolved Al and Ga. Against nine etch rates of metals' oxides they are 44 (54%) too low, and order only 8 of 14 clear pairs rightly. The continuum alone hydrates a small ion too weakly, so with few waters the separate reactants lie too high, by tens of kJ/mol where there are none, and the levels above them are too low. The barrier can still be much higher, with so little water to carry a proton or hydrate the group that leaves. In our own tests, three new searches in place of the one, with an earlier and less thorough way of following them up, moved 102 barriers by 4 kJ/mol (6%) on average, 13 of them by over 10, and by at most 26. Converging and vibrating the structures again in a triple-zeta basis on every atom moved 21 smaller cases' barriers by 1.2 kJ/mol (1.4%) on average, and by at most 4. The forces leave out the grid's response. Adding it, on a finer grid, moved 34 structures' free energies by 0.3 kJ/mol on average (0.4% of a typical barrier), and by at most 3.", "separate_reactants": {"about": "The zero of every level is the cluster alone at 1 mol/L, and the etchant together with its waters at 1 mol/L, each in the continuum. Its metal has taken up no more water there, so the other levels include any that it then binds.", "cluster": {"centre": "Sn6", "centre's_charge": 2.04, "centre's_neighbours": [{"atoms": "Sn6–O5", "group": "O(Sn), which leaves", "length_ang": 1.967, "bond_order": 0.71, "charge": -1.03, "hydrogen_bonds_accepted": 0}, {"atoms": "Sn6–O7", "group": "OH", "length_ang": 1.975, "bond_order": 0.72, "charge": -0.91, "hydrogen_bonds_accepted": 0, "angle_from_the_leaving_atom": 105}, {"atoms": "Sn6–O8", "group": "OH", "length_ang": 1.995, "bond_order": 0.66, "charge": -0.9, "hydrogen_bonds_accepted": 1, "angle_from_the_leaving_atom": 103}, {"atoms": "Sn6–O9", "group": "OH", "length_ang": 1.979, "bond_order": 0.71, "charge": -0.91, "hydrogen_bonds_accepted": 0, "angle_from_the_leaving_atom": 114}], "highest_filled_eV": -11.376, "lowest_empty_eV": -0.592}, "etchant_with_its_waters": {"molecules": "F⁻", "highest_filled_eV": -10.196}}, "mechanism": "binding first: the metal takes a new group, beside its waters or in place of one, and the bond breaks afterwards", "lowest_path_found": [{"point": "the reactants' complex", "molecules": "Sn₂H₆O₇ + F⁻", "free_energy_at_25_C_kJ_per_mol": {"ωB97M-V": -51.1, "PBE0-D3(BJ)": -56.8, "r²SCAN-D4": -64.6, "LC-ωPBE-D3(BJ)": -48.9, "ωB97M-V in C-PCM": -56.2}, "energy_without_thermal_terms_by_ωB97M-V_kJ_per_mol": -78.1, "centre": "Sn6", "centre's_charge": 2.01, "centre's_neighbours": [{"atoms": "Sn6–O5", "group": "O(Sn), which leaves", "length_ang": 1.977, "bond_order": 0.68, "charge": -1.04, "hydrogen_bonds_accepted": 0}, {"atoms": "Sn6–O7", "group": "OH", "length_ang": 1.984, "bond_order": 0.69, "charge": -0.93, "hydrogen_bonds_accepted": 0, "angle_from_the_leaving_atom": 111}, {"atoms": "Sn6–O8", "group": "OH", "length_ang": 1.963, "bond_order": 0.76, "charge": -0.96, "hydrogen_bonds_accepted": 0, "angle_from_the_leaving_atom": 113}, {"atoms": "Sn6–O9", "group": "OH", "length_ang": 1.984, "bond_order": 0.69, "charge": -0.93, "hydrogen_bonds_accepted": 0, "angle_from_the_leaving_atom": 107}]}, {"point": "saddle 1", "what": "Between the two ends of its descents, Sn6–F10 forms.", "unstable_mode_per_cm": "70i", "that_mode_mostly_changes": ["Sn6–F10"], "free_energy_at_25_C_kJ_per_mol": {"ωB97M-V": -48.3, "PBE0-D3(BJ)": -51.9, "r²SCAN-D4": -62.0, "LC-ωPBE-D3(BJ)": -44.7, "ωB97M-V in C-PCM": -57.2}, "energy_without_thermal_terms_by_ωB97M-V_kJ_per_mol": -78.8, "centre": "Sn6", "centre's_charge": 2.0, "centre's_neighbours": [{"atoms": "Sn6–O5", "group": "O(Sn), which leaves", "length_ang": 1.976, "bond_order": 0.68, "charge": -1.04, "hydrogen_bonds_accepted": 0}, {"atoms": "Sn6–O7", "group": "OH", "length_ang": 1.985, "bond_order": 0.69, "charge": -0.93, "hydrogen_bonds_accepted": 0, "angle_from_the_leaving_atom": 110}, {"atoms": "Sn6–O8", "group": "OH", "length_ang": 1.975, "bond_order": 0.72, "charge": -0.96, "hydrogen_bonds_accepted": 0, "angle_from_the_leaving_atom": 113}, {"atoms": "Sn6–O9", "group": "OH", "length_ang": 1.982, "bond_order": 0.7, "charge": -0.92, "hydrogen_bonds_accepted": 0, "angle_from_the_leaving_atom": 107}, {"atoms": "Sn6–F10", "group": "F", "length_ang": 3.142, "bond_order": 0.04, "charge": -0.74, "hydrogen_bonds_accepted": 2, "angle_from_the_leaving_atom": 88}]}, {"point": "intermediate 1", "what": "an intermediate with the bond whole, and a new group other than water on the metal", "molecules": "Sn₂H₆O₇F⁻", "free_energy_at_25_C_kJ_per_mol": {"ωB97M-V": -116.6, "PBE0-D3(BJ)": -111.3, "r²SCAN-D4": -128.4, "LC-ωPBE-D3(BJ)": -109.4, "ωB97M-V in C-PCM": -130.3}, "energy_without_thermal_terms_by_ωB97M-V_kJ_per_mol": -150.5, "centre": "Sn6", "centre's_charge": 2.0, "centre's_neighbours": [{"atoms": "Sn6–O5", "group": "O(Sn), which leaves", "length_ang": 2.052, "bond_order": 0.54, "charge": -1.06, "hydrogen_bonds_accepted": 0}, {"atoms": "Sn6–O7", "group": "OH", "length_ang": 2.005, "bond_order": 0.64, "charge": -0.95, "hydrogen_bonds_accepted": 0, "angle_from_the_leaving_atom": 92}, {"atoms": "Sn6–O8", "group": "OH", "length_ang": 2.009, "bond_order": 0.63, "charge": -0.95, "hydrogen_bonds_accepted": 0, "angle_from_the_leaving_atom": 94}, {"atoms": "Sn6–O9", "group": "OH", "length_ang": 2.022, "bond_order": 0.59, "charge": -0.91, "hydrogen_bonds_accepted": 1, "angle_from_the_leaving_atom": 91}, {"atoms": "Sn6–F10", "group": "F", "length_ang": 2.034, "bond_order": 0.44, "charge": -0.7, "hydrogen_bonds_accepted": 0, "angle_from_the_leaving_atom": 178}], "imaginary_modes_counted_as_real_per_cm": ["19i"]}, {"point": "saddle 2", "what": "Between the two ends of its descents, Sn6–O5 breaks.", "unstable_mode_per_cm": "79i", "that_mode_mostly_changes": ["O5–Sn6"], "free_energy_at_25_C_kJ_per_mol": {"ωB97M-V": -5.5, "PBE0-D3(BJ)": -10.1, "r²SCAN-D4": -23.8, "LC-ωPBE-D3(BJ)": 2.3, "ωB97M-V in C-PCM": -11.2}, "energy_without_thermal_terms_by_ωB97M-V_kJ_per_mol": -37.3, "centre": "Sn6", "centre's_charge": 2.03, "centre's_neighbours": [{"atoms": "Sn6–O5", "group": "O(Sn), which leaves", "length_ang": 3.161, "bond_order": 0.06, "charge": -1.1, "hydrogen_bonds_accepted": 1}, {"atoms": "Sn6–O7", "group": "OH", "length_ang": 1.962, "bond_order": 0.76, "charge": -0.95, "hydrogen_bonds_accepted": 0, "angle_from_the_leaving_atom": 54}, {"atoms": "Sn6–O8", "group": "OH", "length_ang": 1.979, "bond_order": 0.71, "charge": -0.92, "hydrogen_bonds_accepted": 0, "angle_from_the_leaving_atom": 165}, {"atoms": "Sn6–O9", "group": "OH", "length_ang": 1.961, "bond_order": 0.75, "charge": -0.93, "hydrogen_bonds_accepted": 0, "angle_from_the_leaving_atom": 92}, {"atoms": "Sn6–F10", "group": "F", "length_ang": 1.978, "bond_order": 0.51, "charge": -0.65, "hydrogen_bonds_accepted": 0, "angle_from_the_leaving_atom": 79}]}, {"point": "the products' complex", "molecules": "SnH₄O₄ + SnH₂O₃F⁻", "free_energy_at_25_C_kJ_per_mol": {"ωB97M-V": -15.1, "PBE0-D3(BJ)": -19.7, "r²SCAN-D4": -31.9, "LC-ωPBE-D3(BJ)": -6.0, "ωB97M-V in C-PCM": -11.7}, "energy_without_thermal_terms_by_ωB97M-V_kJ_per_mol": -49.4, "centre": "Sn6", "centre's_charge": 1.97, "centre's_neighbours": [{"atoms": "Sn6–O5", "group": "OH(Sn), which leaves", "length_ang": 4.024, "bond_order": 0, "charge": -0.95, "hydrogen_bonds_accepted": 0}, {"atoms": "Sn6–O7", "group": "OH", "length_ang": 2.005, "bond_order": 0.63, "charge": -0.9, "hydrogen_bonds_accepted": 1}, {"atoms": "Sn6–O8", "group": "O", "length_ang": 1.903, "bond_order": 1.07, "charge": -1.1, "hydrogen_bonds_accepted": 1}, {"atoms": "Sn6–O9", "group": "OH", "length_ang": 1.986, "bond_order": 0.7, "charge": -0.92, "hydrogen_bonds_accepted": 0}, {"atoms": "Sn6–F10", "group": "F", "length_ang": 2.013, "bond_order": 0.46, "charge": -0.65, "hydrogen_bonds_accepted": 1}]}], "barrier": {"at_25_C_kJ_per_mol": {"ωB97M-V": 111.1, "PBE0-D3(BJ)": 101.2, "r²SCAN-D4": 104.6, "LC-ωPBE-D3(BJ)": 111.7, "ωB97M-V in C-PCM": 119.2}, "range_over_the_methods_kJ_per_mol": 18.0, "that_range_as_percent_of_ωB97M-V's_barrier": 16, "by_ωB97M-V_it_runs": "from intermediate 1 to saddle 2", "its_parts_by_ωB97M-V_kJ_per_mol": {"energy_in_a_vacuum": 123.9, "the_continuum": -10.7, "zero_point_energy": -2.9, "thermal_enthalpy": -2.0, "minus_T_times_entropy": 2.9}, "the_same_rise_by_the_structures'_B3LYP-D4_kJ_per_mol": 95.5}, "rates": [{"celsius": 25, "barrier_by_ωB97M-V_kJ_per_mol": 111.1, "log10_of_the_rate_per_second_with_1_mol_per_L_of_etchant": {"ωB97M-V": -6.7, "PBE0-D3(BJ)": -4.9, "r²SCAN-D4": -5.5, "LC-ωPBE-D3(BJ)": -6.8, "ωB97M-V in C-PCM": -8.1}}, {"celsius": 80, "barrier_by_ωB97M-V_kJ_per_mol": 111.7, "log10_of_the_rate_per_second_with_1_mol_per_L_of_etchant": {"ωB97M-V": -3.7, "PBE0-D3(BJ)": -2.2, "r²SCAN-D4": -2.7, "LC-ωPBE-D3(BJ)": -3.7, "ωB97M-V in C-PCM": -4.8}}], "another_path": {"mechanism": "binding first: the metal takes a new group, beside its waters or in place of one, and the bond breaks afterwards", "points": ["the reactants' complex", "saddle 1", "intermediate 1", {"point": "saddle 3", "what": "Between the two ends of its descents, H16 moves from O9 to O5.", "unstable_mode_per_cm": "895i", "that_mode_mostly_changes": ["O9–H16", "O5–H16"], "free_energy_at_25_C_kJ_per_mol": {"ωB97M-V": -3.2, "PBE0-D3(BJ)": -8.2, "r²SCAN-D4": -26.1, "LC-ωPBE-D3(BJ)": 3.1, "ωB97M-V in C-PCM": -10.1}, "energy_without_thermal_terms_by_ωB97M-V_kJ_per_mol": -27.4, "centre": "Sn6", "centre's_charge": 1.98, "centre's_neighbours": [{"atoms": "Sn6–O5", "group": "OH(Sn), which leaves", "length_ang": 2.404, "bond_order": 0.22, "charge": -0.95, "hydrogen_bonds_accepted": 0}, {"atoms": "Sn6–O7", "group": "OH", "length_ang": 1.995, "bond_order": 0.65, "charge": -0.94, "hydrogen_bonds_accepted": 0, "angle_from_the_leaving_atom": 91}, {"atoms": "Sn6–O8", "group": "OH", "length_ang": 2.011, "bond_order": 0.61, "charge": -0.91, "hydrogen_bonds_accepted": 1, "angle_from_the_leaving_atom": 90}, {"atoms": "Sn6–O9", "group": "O", "length_ang": 1.947, "bond_order": 0.88, "charge": -1.1, "hydrogen_bonds_accepted": 1, "angle_from_the_leaving_atom": 66}, {"atoms": "Sn6–F10", "group": "F", "length_ang": 2.003, "bond_order": 0.48, "charge": -0.67, "hydrogen_bonds_accepted": 0, "angle_from_the_leaving_atom": 170}], "other_changing_bonds": [{"atoms": "O5–H16", "length_ang": 1.127, "bond_order": 0.52}, {"atoms": "O9–H16", "length_ang": 1.372, "bond_order": 0.31}]}, {"point": "intermediate 2", "what": "an intermediate with the bond whole, and a new group other than water on the metal", "molecules": "Sn₂H₆O₇F⁻", "free_energy_at_25_C_kJ_per_mol": {"ωB97M-V": -49.6, "PBE0-D3(BJ)": -47.7, "r²SCAN-D4": -65.2, "LC-ωPBE-D3(BJ)": -41.0, "ωB97M-V in C-PCM": -51.1}, "energy_without_thermal_terms_by_ωB97M-V_kJ_per_mol": -83.5, "centre": "Sn6", "centre's_charge": 2.02, "centre's_neighbours": [{"atoms": "Sn6–O5", "group": "OH(Sn), which leaves", "length_ang": 2.194, "bond_order": 0.34, "charge": -0.87, "hydrogen_bonds_accepted": 0}, {"atoms": "Sn6–O7", "group": "OH", "length_ang": 1.997, "bond_order": 0.66, "charge": -0.94, "hydrogen_bonds_accepted": 0, "angle_from_the_leaving_atom": 90}, {"atoms": "Sn6–O8", "group": "OH", "length_ang": 1.997, "bond_order": 0.66, "charge": -0.94, "hydrogen_bonds_accepted": 0, "angle_from_the_leaving_atom": 89}, {"atoms": "Sn6–O9", "group": "OH", "length_ang": 1.974, "bond_order": 0.72, "charge": -0.96, "hydrogen_bonds_accepted": 0, "angle_from_the_leaving_atom": 92}, {"atoms": "Sn6–F10", "group": "F", "length_ang": 2.013, "bond_order": 0.46, "charge": -0.69, "hydrogen_bonds_accepted": 0, "angle_from_the_leaving_atom": 177}], "imaginary_modes_counted_as_real_per_cm": ["17i"]}, {"point": "saddle 4", "what": "Between the two ends of its descents, Sn6–O5 breaks.", "unstable_mode_per_cm": "58i", "that_mode_mostly_changes": ["O5–Sn6"], "free_energy_at_25_C_kJ_per_mol": {"ωB97M-V": -8.1, "PBE0-D3(BJ)": -11.3, "r²SCAN-D4": -25.3, "LC-ωPBE-D3(BJ)": 1.0, "ωB97M-V in C-PCM": -13.6}, "energy_without_thermal_terms_by_ωB97M-V_kJ_per_mol": -45.5, "centre": "Sn6", "centre's_charge": 1.96, "centre's_neighbours": [{"atoms": "Sn6–O5", "group": "OH(Sn), which leaves", "length_ang": 3.304, "bond_order": 0.03, "charge": -0.91, "hydrogen_bonds_accepted": 1}, {"atoms": "Sn6–O7", "group": "O", "length_ang": 1.906, "bond_order": 1.05, "charge": -1.1, "hydrogen_bonds_accepted": 1, "angle_from_the_leaving_atom": 83}, {"atoms": "Sn6–O8", "group": "OH", "length_ang": 1.995, "bond_order": 0.66, "charge": -0.94, "hydrogen_bonds_accepted": 0, "angle_from_the_leaving_atom": 63}, {"atoms": "Sn6–O9", "group": "OH", "length_ang": 2.016, "bond_order": 0.61, "charge": -0.91, "hydrogen_bonds_accepted": 1, "angle_from_the_leaving_atom": 83}, {"atoms": "Sn6–F10", "group": "F", "length_ang": 1.986, "bond_order": 0.51, "charge": -0.66, "hydrogen_bonds_accepted": 0, "angle_from_the_leaving_atom": 160}]}, "the products' complex"], "barrier_at_25_C_kJ_per_mol": {"ωB97M-V": 113.4, "PBE0-D3(BJ)": 103.0, "r²SCAN-D4": 103.1, "LC-ωPBE-D3(BJ)": 112.5, "ωB97M-V in C-PCM": 120.2}}, "net_reaction": {"about": "That bond's reaction with the neutral reagent, between separate molecules in the continuum with no explicit water, each at 1 mol/L but for water, which is pure. Against eight measured equilibria, ωB97M-V's net reactions are 28 kJ/mol (109%) too favourable for the four in which HF replaces a borate's OH, and 6 (47%) off on average for the rest. Against the NBS tables (Wagman et al., J. Phys. Chem. Ref. Data 11, Suppl. 2, 1982), ωB97M-V in SMD hydrates a lone HF 14 kJ/mol (43%) too weakly, and a water 4 kJ/mol (16%) too strongly, which by itself makes the side with HF too high.", "smiles": "F + [OH][Sn]([OH])([OH])[O][Sn]([OH])([OH])[OH] >> [OH][Sn]([OH])([OH])[F] + [OH][Sn]([OH])([OH])[OH]", "free_energy_at_25_C_kJ_per_mol": {"ωB97M-V": -36.4, "PBE0-D3(BJ)": -34.4, "r²SCAN-D4": -37.4, "LC-ωPBE-D3(BJ)": -36.9, "CCSD(T)": -28.8, "ωB97M-V in C-PCM": -29.8}, "energy_without_thermal_terms_by_ωB97M-V_kJ_per_mol": -13.9}, "starts_in_the_search": 11593, "series": ["M(OH)₃–OM(OH)₃, in which what changes is the element M", "Sn(OH)₃ bound to a metal through O, in which what changes is the group that leaves", "Sn(OH)₃–OSn(OH)₃ with each etchant"], "structures_ang": {"the separate cluster": ["O -0.421 2.334 -2.634", "Sn 0.180 0.632 -1.827", "O -1.184 -0.805 -1.900", "O 1.748 0.266 -2.974", "O 0.705 0.895 0.064", "Sn 0.072 -0.106 1.635", "O -0.636 1.274 2.857", "O -1.339 -1.302 0.886", "O 1.493 -1.067 2.622", "H -1.204 2.687 -2.177", "H -1.347 -1.128 -0.982", "H 2.152 -0.593 -2.761", "H -0.697 0.946 3.771", "H -1.331 -2.187 1.290", "H 1.810 -1.846 2.132"], "the reactants' complex": ["O 0.447 0.936 3.382", "Sn -0.401 0.592 1.620", "O -1.120 2.353 1.040", "O -1.736 -0.838 1.778", "O 1.036 0.221 0.322", "Sn 1.019 -0.174 -1.615", "O 1.320 1.473 -2.680", "O -0.600 -1.118 -2.200", "O 2.719 -1.106 -2.036", "F -1.852 -2.212 -0.318", "H 0.608 0.109 3.867", "H -1.899 2.613 1.561", "H -1.783 -1.395 0.920", "H 0.568 2.085 -2.611", "H -1.092 -1.560 -1.420", "H 2.766 -1.978 -1.610"], "saddle 1": ["O 2.689 -1.487 -1.826", "Sn 0.897 -1.354 -0.988", "O -0.129 -2.324 -2.385", "O 0.833 -2.206 0.781", "O 0.355 0.545 -0.946", "Sn -0.735 1.603 0.319", "O 0.435 2.580 1.591", "O -2.200 0.569 1.147", "O -1.451 3.145 -0.700", "F -0.412 -0.733 2.394", "H 3.379 -1.102 -1.261", "H -1.067 -2.409 -2.147", "H 0.330 -1.613 1.446", "H 0.770 1.986 2.283", "H -1.679 -0.062 1.733", "H -2.013 2.861 -1.440"], "intermediate 1": ["O -1.303 0.635 -1.985", "Sn 0.146 -0.696 -1.697", "O -0.240 -2.424 -2.596", "O 1.753 -0.220 -2.766", "O 0.463 -0.895 0.222", "Sn -0.002 0.455 1.695", "O -0.069 -0.993 3.080", "O 1.669 1.542 1.442", "O -1.670 1.032 0.709", "F -0.490 1.749 3.187", "H -1.579 0.925 -1.079", "H -0.997 -2.881 -2.194", "H 2.087 0.663 -2.537", "H 0.122 -1.849 2.663", "H 2.192 1.159 0.719", "H -2.082 1.799 1.139"], "saddle 2": ["O 0.191 -1.894 -2.679", "Sn -0.975 -1.139 -1.228", "O -2.681 -2.141 -1.525", "O -0.345 -2.008 0.483", "O -1.046 0.760 -0.993", "Sn 0.803 1.598 1.430", "O 1.114 2.008 -0.463", "O 2.117 2.495 2.607", "O 0.793 -0.225 2.151", "F -0.920 2.413 1.960", "H 0.996 -1.362 -2.792", "H -3.205 -1.750 -2.243", "H 0.181 -2.808 0.318", "H 0.306 1.532 -0.882", "H 2.285 3.411 2.330", "H 0.387 -0.890 1.527"], "the products' complex": ["O -1.566 0.204 -1.824", "Sn 0.231 1.024 -1.782", "O 0.563 2.146 -3.373", "O 1.637 -0.389 -1.689", "O 0.451 2.279 -0.263", "Sn -0.531 -1.113 1.666", "O 0.060 0.760 2.066", "O -1.947 -1.185 0.398", "O -0.462 -2.045 3.419", "F 1.147 -1.782 0.778", "H -1.709 -0.331 -0.972", "H 0.400 1.663 -4.200", "H 1.523 -0.923 -0.874", "H 0.819 0.792 2.672", "H 0.336 1.787 0.588", "H -0.951 -2.886 3.391"], "saddle 3": ["O -1.301 0.814 3.057", "Sn -1.343 -0.095 1.294", "O -2.064 1.093 -0.121", "O -2.605 -1.557 1.747", "O 0.447 -0.699 0.724", "Sn 1.536 -0.219 -1.364", "O 3.021 0.716 -0.414", "O 0.121 1.149 -1.777", "O 1.075 -2.094 -1.113", "F 2.461 -0.153 -3.139", "H -0.737 1.605 3.041", "H -1.356 1.179 -0.812", "H -2.736 -2.165 0.999", "H 2.868 0.700 0.545", "H 0.056 1.329 -2.729", "H 0.558 -1.603 0.060"], "intermediate 2": ["O 2.284 -0.217 1.197", "Sn 1.524 1.231 0.219", "O 2.240 1.964 -1.489", "O 1.042 2.995 1.007", "O -0.310 0.438 -0.348", "Sn -1.198 -1.524 0.075", "O -1.276 -1.893 -1.886", "O -2.753 -0.607 0.927", "O 0.370 -2.075 1.142", "F -2.104 -3.289 0.414", "H -0.866 1.020 -0.895", "H 2.602 1.264 -2.057", "H 0.777 2.910 1.938", "H -0.834 -1.186 -2.383", "H -2.603 0.352 0.968", "H 1.104 -1.383 1.170"], "saddle 4": ["O 1.711 -0.701 1.704", "Sn -0.221 -1.028 1.502", "O -0.691 -2.420 2.822", "O -1.352 0.578 1.747", "O -0.568 -1.491 -0.419", "Sn 0.834 1.288 -1.527", "O 2.293 0.715 -0.442", "O -0.096 0.144 -2.870", "O -0.601 2.170 -0.420", "F 1.362 2.733 -2.783", "H 1.986 -0.149 0.894", "H -1.646 -2.608 2.823", "H -1.151 1.209 1.009", "H 0.006 -2.219 -0.714", "H -0.482 -0.601 -2.371", "H -1.386 2.382 -0.954"]}, "run_times": ["search by a learned potential (OrbMol-v2) plus a model of solvation, 4 runs (15 to 16 atoms): 139 to 920 s each on 16 vCPUs (AMD EPYC, Intel Xeon).", "convergence of saddles, with the descents to their ends, by B3LYP-D4 in C-PCM water, in PySCF, 5 runs (16 atoms): 278 to 709 s each on 8 vCPUs (AMD EPYC, Intel Xeon).", "relaxation of the lowest candidates by B3LYP-D4 in C-PCM water, in PySCF, 6 runs (15 to 16 atoms): 231 to 866 s each on 8 vCPUs (AMD EPYC, Intel Xeon).", "vibrations by B3LYP-D4 in C-PCM water, in PySCF, 10 runs (15 to 16 atoms): 254 to 541 s each on 16 vCPUs (AMD EPYC, Intel Xeon).", "def2-TZVPD single points in PySCF, in four functionals in SMD water, and in ωB97M-V also in C-PCM and a vacuum, 14 runs (1 to 16 atoms): 8 to 730 s each on 4 vCPUs (AMD EPYC, Intel Xeon).", "relaxation of the lowest candidates by B3LYP-D4 in C-PCM water, in PySCF, 4 runs (1 to 9 atoms): 10 to 130 s each on 4 vCPUs (AMD EPYC).", "search by a learned potential (OrbMol-v2) plus a model of solvation, 3 runs (2 to 9 atoms): 11 to 213 s each on 4 vCPUs (AMD EPYC).", "vibrations by B3LYP-D4 in C-PCM water, in PySCF, 3 runs (2 to 9 atoms): 7 to 149 s each on 4 vCPUs (AMD EPYC, Intel Xeon)."]}